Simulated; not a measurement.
{"formula": "SrAg3Ga3", "space_group": "P2_1/m", "property": "orbital make-up of the electronic states", "method": {"name": "r²SCAN, with Löwdin's projections of the states", "program": "our DFT code", "known_error": "In our tests on 61 crystals, our DFT code and VASP agreed within 0.05 eV on a centre and 1 point on a share nine times in ten, but another choice of orbitals often changes a share by 10 to 60% of itself, and typically moves a centre by 0.1 eV, or by 0.3 for an early metal's d and 0.7 for a metal's p."}, "notes": ["Our DFT code projects the states on free atoms' orbitals, made orthogonal by Löwdin's method, and our own script averages over energy, so counts and shares are approximate.", "A shell's centre is the mean energy of the middle 80% of its filled states, over all its element's atoms, and its marks are the means around their 10% and 90% points. Its count includes its share of the bonds, so a formally empty shell has one too.", "Energies are from the Fermi level, and states are counted down to −12 eV, or −17 for Ga 4s and Ga 4p. A shell may have gaps between its marks, so its centre is a mean and needn't be a level. Weight in a distant band can pull a mark far out, and the centre too.", "Densities of states are of both spins, and are converged to about 5%, except beside narrow peaks and in dips. Those at the Fermi level are averaged over about 0.1 eV, so beside a steep edge they take in its tail.", "The rest of the states lies in shells that aren't named, such as most elements' outer s, or in no orbital, as between the atoms. Most metals' empty p shells aren't projected on, so their neighbours' counts and shares take in part of that weight.", "The empty d shell of Sr is projected on for the shares, and not for the counts.", "The d shell of Sr is wide enough to take in part of the neighbours' states, so its weight at the Fermi level can be too high."], "structure": {"cell": {"a": 7.566, "b": 4.443, "c": 9.06, "beta": 106.36}, "sites": [["Sr", "2e", 0.1012, 0.25, 0.3292], ["Ag", "2e", 0.2759, 0.25, 0.7558], ["Ag", "2e", 0.4862, 0.25, 0.0987], ["Ag", "2e", 0.7367, 0.25, 0.9038], ["Ga", "2e", 0.0926, 0.25, 0.9537], ["Ga", "2e", 0.5392, 0.25, 0.6154], ["Ga", "2e", 0.691, 0.25, 0.4]], "relaxed_in": "r²SCAN", "starting_structure": "a calculated one from the Alexandria database"}, "values": {"filled_shells": {"Ag 4d": {"electrons_per_atom": 9.8, "centre_eV": -5.1, "lower_mark_eV": -6.2, "upper_mark_eV": -3.9}, "Ga 4s": {"electrons_per_atom": 1.3, "centre_eV": -6.25, "lower_mark_eV": -9.3, "upper_mark_eV": -1.7}, "Ga 4p": {"electrons_per_atom": 2.5, "centre_eV": -2.89, "lower_mark_eV": -7.1, "upper_mark_eV": -0.4}}, "states_at_the_fermi_level_per_eV_per_atom": 0.37, "mean_states_per_eV_per_atom_in_ranges_from_the_fermi_level": {"−1.5 to 0 eV": 0.39, "−0.3 to 0 eV": 0.39, "0 to 0.3 eV": 0.33, "0 to 1.5 eV": 0.32}, "shares_at_the_fermi_level_percent": {"Ga 4p": 52, "Sr 4d": 19, "Ag 4d": 7, "Ga 4s": 7, "the rest": 15}, "states_at_the_fermi_level_per_eV_per_atom_of_its_element": {"Sr 4d": 0.49, "Ag 4d": 0.064, "Ga 4s": 0.057, "Ga 4p": 0.45}}, "ground_state": {"method": "r²SCAN", "program": "our DFT code", "energy_above_hull_meV_per_atom": 91, "magnetic_order": "none"}, "notes_on_the_results": {"notes": ["Within 1.5 eV of the Fermi level the density of states, per eV and atom and averaged over about 0.1 eV, is highest (0.44) at −1.40 eV. Within 1.5 eV of the Fermi level it is lowest (0.19) at the upper end of that range."]}, "run_times": {"this_property": ["Our DFT code, r²SCAN single point with density of states, 2 runs (14 atoms, 160 k-points, 1,080-point k-mesh for the density of states): 55 to 80 s each on 16 vCPUs.", "Of these, the runs added for the analysis of the shells (methods run: r²SCAN) used 15 vCPU-minutes.", "Of these, the runs added for the analysis of the Fermi level (methods run: r²SCAN) used 21 vCPU-minutes.", "A calculation may also rest on runs that weren't added for it."]}}